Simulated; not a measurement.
{"formula": "Sr2Cu2Sn", "space_group": "Immm", "property": "orbital make-up of the electronic states", "method": {"name": "r²SCAN, with Löwdin's projections of the states", "program": "our DFT code", "known_error": "In our tests on 61 crystals, our DFT code and VASP agreed within 0.05 eV on a centre and 1 point on a share nine times in ten, but another choice of orbitals often changes a share by 10 to 60% of itself, and typically moves a centre by 0.1 eV, or by 0.3 for an early metal's d and 0.7 for a metal's p."}, "notes": ["Our DFT code projects the states on free atoms' orbitals, made orthogonal by Löwdin's method, and our own script averages over energy, so counts and shares are approximate.", "A shell's centre is the mean energy of the middle 80% of its filled states, over all its element's atoms, and its marks are the means around their 10% and 90% points. Its count includes its share of the bonds, so a formally empty shell has one too.", "Energies are from the Fermi level, and states are counted down to −12 eV, or −17 for Sn 5s and Sn 5p. A shell may have gaps between its marks, so its centre is a mean and needn't be a level. Weight in a distant band can pull a mark far out, and the centre too.", "Densities of states are of both spins, and are converged to about 5%, except beside narrow peaks and in dips. Those at the Fermi level are averaged over about 0.1 eV, so beside a steep edge they take in its tail.", "The rest of the states lies in shells that aren't named, such as most elements' outer s, or in no orbital, as between the atoms. Most metals' empty p shells aren't projected on, so their neighbours' counts and shares take in part of that weight.", "The empty d shell of Sr is projected on for the shares, and not for the counts.", "The d shell of Sr is wide enough to take in part of the neighbours' states, so its weight at the Fermi level can be too high.", "These states are calculated without spin–orbit coupling, which would split Sn 5p."], "values": {"filled_shells": {"Cu 3d": {"electrons_per_atom": 9.8, "centre_eV": -2.97, "lower_mark_eV": -3.4, "upper_mark_eV": -2.3}, "Sn 5s": {"electrons_per_atom": 1.7, "centre_eV": -7.39, "lower_mark_eV": -8.2, "upper_mark_eV": -3.2}, "Sn 5p": {"electrons_per_atom": 4.1, "centre_eV": -2.09, "lower_mark_eV": -4.3, "upper_mark_eV": -0.7}}, "states_at_the_fermi_level_per_eV_per_atom": 0.26, "mean_states_per_eV_per_atom_in_ranges_from_the_fermi_level": {"−1.5 to 0 eV": 0.48, "−0.3 to 0 eV": 0.22, "0 to 0.3 eV": 0.35, "0 to 1.5 eV": 0.54}, "shares_at_the_fermi_level_percent": {"Sr 4d": 51, "Sn 5p": 17, "Cu 3d": 8, "Sn 5s": 1, "the rest": 22}, "states_at_the_fermi_level_per_eV_per_atom_of_its_element": {"Sr 4d": 0.33, "Cu 3d": 0.051, "Sn 5s": 0.014, "Sn 5p": 0.22}}, "structure": {"cell": {"a": 4.59, "b": 5.828, "c": 9.293}, "sites": [["Sr", "4i", 0, 0, 0.2989], ["Cu", "4g", 0, 0.2821, 0], ["Sn", "2b", 0, 0.5, 0.5]], "relaxed_in": "r²SCAN", "starting_structure": "a calculated one from the Alexandria database"}, "ground_state": {"method": "r²SCAN", "program": "our DFT code", "energy_above_hull_meV_per_atom": 123, "magnetic_order": "none"}, "notes_on_the_results": {"notes": ["Within 1.5 eV of the Fermi level the density of states, per eV and atom and averaged over about 0.1 eV, is highest (0.81) at −1.25 eV. Within 1.5 eV of the Fermi level it is lowest (0.22) at −0.15 eV."]}, "run_times": {"this_property": ["Our DFT code, r²SCAN single point with density of states, 2 runs (5 atoms, 9×9×9 k-mesh, 16×16×16 k-mesh for the density of states): 15 to 22 s each on 16 vCPUs (AMD EPYC).", "Of these, the runs added for the analysis of the shells (methods run: r²SCAN) used 5.9 vCPU-minutes.", "Of these, the runs added for the analysis of the Fermi level (methods run: r²SCAN) used 4.0 vCPU-minutes.", "A calculation may also rest on runs that weren't added for it."]}}